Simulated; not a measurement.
{"formula": "ZrS2", "space_group": "P-3m1", "property": "point defect", "of": {"defect": "interstitial Li"}, "method": {"name": "HSE06 supercell at one k-point, with the atoms held where r²SCAN+rVV10 left them after a search in PBEsol, and corrected for its size", "program": "VASP 6.6.1, with our DFT code for the band gap and the permittivities, and pydefect 0.10.1 for the correction"}, "notes": ["Charges from +1 to −1 were calculated, in a supercell of 54 atoms whose images lie 11.0 Å apart. There, at one mean-value k-point, away from Γ, VASP relaxed eight defect structures with PBEsol, and then, with r²SCAN+rVV10, the best at each charge that the defect held. A relaxation stops, often at its first step in the second functional, once it is predicted to gain under 4 meV more in the first or 8 meV in the second, and that gain is counted. One that runs out of steps may have up to 50 meV left. The size correction (after Kumagai and Oba) uses a static permittivity of 6 to 43 by axis.", "Only its likeliest places were calculated, so a lower one may have been missed. Only the nearest neighbours are listed, so longer bonds may be left out.", "A shallow level's depth isn't the hybrid's own, since the model takes its mass and permittivity from the study in r²SCAN.", "The remaining notes are on the crystal's structure and ground state.", "A crystal with this formula and space group has been made, but this one began from another, predicted structure, and needn't have the same arrangement of atoms.", "The gap in r²SCAN+rVV10 is typically 20 to 30% too narrow, by our tests."], "caution": "Some of these results are doubtful; see the notes after them.", "values": {"host_band_gap_eV": 1.68, "stable_charges": [1, 0], "transition_levels": [{"charges": "+1/0", "above_valence_band_eV": 1.66, "below_conduction_band_eV": 0.02, "kind": "shallow donor"}]}, "structure": {"cell": {"a": 3.674, "c": 5.862}, "sites": [["Zr", "1a", 0, 0, 0], ["S", "2d", "1/3", "2/3", 0.2461]], "relaxed_in": "r²SCAN+rVV10", "starting_structure": "a guess, made by putting other elements into another crystal's structure, and relaxing or resizing it with learned potentials"}, "ground_state": {"method": "r²SCAN+rVV10", "program": "our DFT code", "energy_above_hull_meV_per_atom": 0, "magnetic_order": "none"}, "notes_on_the_results": {"notes": ["VASP then ran HSE06 on two of the defect's structures and on the perfect cell, with the atoms held. Those are the states that were stable in r²SCAN or might become so, and the hybrid hasn't tested any other charge. The valence-band top is the perfect cell's highest level, moved by r²SCAN's step from its k-point to the true top, and the gap of 1.7 eV is HSE06's by our DFT code.", "As the Fermi level rises through the gap, the defect's charge goes from +1 to 0. (+1/0) is shallow: no deeper state of its electron was found, and a hydrogen-like model with a calculated band mass of 0.68 free-electron masses binds it by roughly 0.019 eV. No negative state was found to be stable in the gap.", "Counting from the valence-band top, the study from r²SCAN+rVV10's energies, in the same gap, has (+1/0) shallow, about 0.019 eV from the conduction-band bottom by a hydrogen-like model.", "At a charge of +1, it has 6 S at 2.56 to 2.59 Å.", "In HSE06 some of the charge is in a band at a charge of 0, so that state is left out.", "These further numbers aren't settled. A state at a charge of 0 isn't counted, since some of the charge is in a band. If it is counted, then by HSE06's own states, at +1 and 0, (+1/0) lies 0.14 eV inside the conduction band. The energy of so spread an electron depends on the cell. At its one k-point, the perfect crystal's lowest empty level lies 0.25 eV above the conduction-band bottom, and the electron gains up to 0.11 eV by exchange with itself.", "The remaining notes are on the crystal's structure and ground state.", "The crystal's relaxation began in space group P-3m1 with 9 atoms in the primitive cell, and ended within 0.03 Å of a smaller cell in that group."], "on_the_method": {"known_error": "This sort of defect wasn't checked systematically, but donors' levels deeper than 0.1 eV were 0.3 eV from measured ones on average, and anion vacancies' 0.5 eV."}}, "run_times": {"this_property": ["Our DFT code, r²SCAN single point, 2 runs (3 atoms): 3 s (144 k-points) and 4 s (700 k-points) on 4 vCPUs (AMD EPYC).", "Our DFT code, r²SCAN single point with band energies, 2 runs (3 atoms, 144 k-points): 4 s (bands at 41 k-points) and 6 s (bands at 127 k-points) on 4 vCPUs (AMD EPYC).", "Our DFT code, HSE06 single point with band energies (3 atoms, 288 k-points, bands at 3 k-points): 15 s on 16 vCPUs (Intel Xeon).", "Our DFT code, r²SCAN single point with band energies (3 atoms, 288 k-points, bands at 4 k-points): 4 s on 4 vCPUs (Intel Xeon).", "Our DFT code, r²SCAN DFPT Γ-point phonons, permittivity and Born charges with their ground state (3 atoms, 288 k-points, further k-points of its own for the field's response): 17 s on 4 vCPUs (Intel Xeon).", "pydefect, finite-size charge corrections, 9 runs: 2 to 4 s each on 4 vCPUs, summing to 23 s.", "Its runs, timed or not, include those on the perfect crystal, and the semilocal search for the defect's structures."]}}